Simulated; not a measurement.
{"reaction": "GeMe3 → GeMe2 + Me", "what": "Loss of Me from trimethylgermanium as a radical, in the gas", "ligands": {"Me": "methyl"}, "about": "Each species is calculated as one uncharged molecule in vacuum, in its lowest form found, whatever its form in a real solid, liquid or vapour. Molecules are chosen to fill series, and some have never been made.", "series": ["Loss of Me from MMe3 as a radical, in the gas", "Loss of X from GeX3 as a radical, in the gas", "Loss of Me from GeMeₙ as a radical, in the gas"], "method": {"program": "The DFT code, in Gaussian basis sets, with all electrons and scalar relativity (X2C).", "structures": "Shapes, conformers and spins were searched with the learned potential OrbMol-v2. The lowest few of each spin were then relaxed in PBE0-D3(BJ), which also gave the harmonic vibrations. That used x2c-TZVPPall on C and H, and the energies' basis on other atoms.", "energies": "Single points on those structures, each with a search for lower electronic states, in x2c-TZVPPall (quadruple zeta from K on) with added diffuse functions, and with no counterpoise correction. Open shells are unrestricted, and so is a singlet where that lowers it. Each species has the spin that is lowest in ωB97M-V, which is the main method. ωB97M(2) is a double hybrid.", "CCSD(T)": "On restricted Hartree–Fock orbitals, in x2c-TZVPPall, plus MP2's change on going to x2c-QZVPPall with added diffuse functions. Hf to Hg instead have cc-pwCVTZ-PP and cc-pwCVQZ-PP, with core potentials. The valence is correlated, with any shells just under it, and the rest is frozen. It isn't extrapolated to a complete basis.", "thermal_terms": "An ideal gas at 1 bar, of rigid rotors with PBE0-D3(BJ)'s unscaled harmonic vibrations. The entropy of modes under about 100 cm⁻¹ is damped by Grimme's formula. Only one conformer counts, so entropies and free energies of floppy molecules are rough. All the methods share these terms, and the spin–orbit shift.", "charges_and_bond_orders": "Intrinsic charges and spin populations come from the DFT code's own form of intrinsic atomic orbitals, and bond orders are Wiberg–Mayer indices in similar orbitals.", "spin_orbit_coupling": "Only degenerate radicals' first-order lowering is counted, from their PBE0 orbitals, or for a free atom from the DFT code's built-in PBE atom."}, "check_against_measurements": "On 36 measured main-group bond enthalpies (nearly all to H, halogens or alkyls, and none of them to Ga or In), ωB97M-V is off by a mean of 10 kJ/mol (3.1%), and passes the marks that were set beforehand. Its changes between like molecules are 18% off, and 40 of the 40 clear ones have the right sign. The other methods' mean errors are PBE0-D3(BJ) 4.7% on 39, r²SCAN-D4 5.4% on 39, ωB97M(2) 3.3%, CCSD(T) 3.3% on 38. Cases that the two ωB97M functionals were probably fitted to don't count for those.", "check_of_the_search": "Of 139 random reactions that were searched again, with 2.5 times the effort and other random starts, 0 of 263 species and 2 of 32 saddles came out over 4 kJ/mol lower. The largest fall in a barrier was 41 kJ/mol (13%). The reaction enthalpies moved by a mean of 0.1 kJ/mol (0.04%). That leaves out 1 whose repeat hadn't ended.", "doubts": ["Some of these results are doubtful; see the notes after them."], "products_less_reactants": {"enthalpy_at_298_K_kJ_per_mol": {"ωB97M-V": 201.5, "PBE0-D3(BJ)": 212.0, "r²SCAN-D4": 205.4, "ωB97M(2)": 208.2, "CCSD(T)": 199.9}, "agreement": "The 5 values agree on its sign. They span 12 kJ/mol, or 6% of ωB97M-V's.", "its_parts_kJ_per_mol": {"ωB97M-V electronic energy": 218.6, "spin–orbit shift": 0.0, "PBE0-D3(BJ) zero-point energy": -22.4, "heating to 298 K": 5.3}, "PBE0-D3(BJ)_entropy_at_298_K_J_per_mol_K": 152, "ωB97M-V_Gibbs_energy_at_1_bar_kJ_per_mol": {"298 K": 156, "500 K": 126, "700 K": 96}, "D3(BJ)_dispersion's_part_of_PBE0's_value_kJ_per_mol": 6.0}, "the_broken_bond_in_PBE0-D3(BJ)": {"ligand": "Me", "distances_Å": {"Ge–C": 1.962}, "bond_order": 0.94, "relaxed_force_constant_N_per_m": 238, "ligand's_intrinsic_charge_e": -0.24, "ligand's_Bader_charge_e": -0.37, "electronic_energy_to_part_the_unrelaxed_fragments_kJ_per_mol": 277, "their_relaxation_afterwards_kJ_per_mol": {"the rest": -16, "the ligand": -32}}, "ceilings_on_the_rate": {"method": "A rough ceiling, as no path was searched: the equilibrium constant, times the rate at which the two products would rejoin if every collision of hard spheres 5 Å across did so, and at most kT/h. A barrier to rejoining, a change of spin or the need to line up makes the real rate lower, perhaps by powers of ten. It's the forward rate alone, in the high-pressure limit, so a small molecule at a reactor's pressure can be far slower, and a surface far faster. The rates aren't checked against measurements, and an error of 10 kJ/mol changes one 8-fold at 300 °C. The methods share their entropies, whose error can be tenfold too, and isn't in the spread.", "200 °C": {"log10_of_the_rate_per_s": {"ωB97M-V": -4.3, "PBE0-D3(BJ)": -5.5, "r²SCAN-D4": -4.7, "ωB97M(2)": -5.1, "CCSD(T)": -4.1}, "spread_across_methods_in_powers_of_ten": 1.3, "in_ωB97M-V": {"set_by": "the products' parting", "ΔH_kJ_per_mol": 202, "log10_of_the_prefactor_of_exp(−ΔH/RT)_per_s": 18.0}}, "300 °C": {"log10_of_the_rate_per_s": {"ωB97M-V": -0.5, "PBE0-D3(BJ)": -1.4, "r²SCAN-D4": -0.8, "ωB97M(2)": -1.1, "CCSD(T)": -0.3}, "spread_across_methods_in_powers_of_ten": 1.1, "in_ωB97M-V": {"set_by": "the products' parting", "ΔH_kJ_per_mol": 202, "log10_of_the_prefactor_of_exp(−ΔH/RT)_per_s": 17.9}}, "400 °C": {"log10_of_the_rate_per_s": {"ωB97M-V": 2.2, "PBE0-D3(BJ)": 1.4, "r²SCAN-D4": 1.9, "ωB97M(2)": 1.7, "CCSD(T)": 2.3}, "spread_across_methods_in_powers_of_ten": 0.9, "in_ωB97M-V": {"set_by": "the products' parting", "ΔH_kJ_per_mol": 201, "log10_of_the_prefactor_of_exp(−ΔH/RT)_per_s": 17.8}}}, "species": [{"species": "GeMe3", "name": "trimethylgermanium", "formula": "C3H9Ge", "spin": "doublet", "⟨S²⟩_in_ωB97M-V": 0.751, "starts_relaxed": {"by the learned potential": 16, "by DFT, until clearly higher": 1}, "in_PBE0-D3(BJ)": {"bonds_to_the_centre": [{"ligand": "Me", "count": 3, "distances_Å": {"Ge–C": 1.962}, "bond_order": 0.94, "relaxed_force_constant_N_per_m": 238, "ligand's_intrinsic_charge_e": -0.24}], "angles_degrees": {"C–Ge–C": [110]}, "centre's_charge_e": {"intrinsic": 0.71, "Bader": 1.12}, "centre's_intrinsic_spin_population": 0.85, "dipole_moment_D": 0.63, "highest_filled_level_eV": -5.24, "orbital_gap_eV": 3.33, "zero_point_energy_kJ_per_mol": 285.1, "entropy_at_298_K_J_per_mol_K": 354, "strongest_harmonic_infrared_bands_[cm⁻¹,km/mol]": [[592, 64], [840, 120], [3043, 33], [3132, 24], [3158, 20]], "atoms_Å": "Ge 0.000 0.000 0.000; C 1.305 0.403 -1.408; H 0.815 0.469 -2.379; H 1.784 1.363 -1.193; H 2.074 -0.368 -1.454; C -1.364 1.409 0.058; H -0.885 2.368 0.274; H -2.096 1.201 0.838; H -1.881 1.484 -0.898; C 0.912 -0.106 1.733; H 1.391 0.853 1.950; H 1.676 -0.882 1.718; H 0.201 -0.328 2.529"}}, {"species": "GeMe2", "name": "dimethylgermanium", "formula": "C2H6Ge", "spin": "singlet", "spins_tried": ["singlet", "triplet"], "starts_relaxed": {"by the learned potential": 22, "by DFT, until clearly higher": 2}, "in_PBE0-D3(BJ)": {"bonds_to_the_centre": [{"ligand": "Me", "count": 2, "distances_Å": {"Ge–C": 1.991}, "bond_order": 0.97, "relaxed_force_constant_N_per_m": 212, "ligand's_intrinsic_charge_e": -0.27}], "angles_degrees": {"C–Ge–C": [95]}, "centre's_charge_e": {"intrinsic": 0.53, "Bader": 0.86}, "dipole_moment_D": 0.82, "highest_filled_level_eV": -6.09, "orbital_gap_eV": 3.9, "zero_point_energy_kJ_per_mol": 184.5, "entropy_at_298_K_J_per_mol_K": 311, "strongest_harmonic_infrared_bands_[cm⁻¹,km/mol]": [[538, 50], [549, 34], [1225, 24], [3104, 26], [3148, 24]], "atoms_Å": "Ge 0.000 0.000 0.000; C 1.918 0.529 -0.061; H 2.448 -0.095 -0.789; H 2.378 0.336 0.914; H 2.061 1.577 -0.321; C 0.344 -1.897 0.493; H 0.958 -2.365 -0.284; H -0.571 -2.475 0.617; H 0.923 -1.940 1.422"}}, {"species": "Me", "name": "methyl radical", "formula": "CH3", "smiles": "[CH3]", "spin": "doublet", "⟨S²⟩_in_ωB97M-V": 0.753}], "notes_on_the_results": {"doubts": ["In PBE0-D3(BJ), GeMe2 keeps 1 stray imaginary mode, of up to 72i cm⁻¹, which pushing the atoms that way didn't remove."]}, "run_times": ["search over shapes, conformers and spins, with the learned potential OrbMol-v2, 3 runs (4 to 13 atoms): 14 to 43 s each on 4 vCPUs (AMD EPYC).", "PBE0-D3(BJ) relaxations and vibrations, in the DFT code, 3 runs (4 to 13 atoms): 14 to 78 s each on 4 vCPUs (AMD EPYC, Intel Xeon).", "single points in four functionals, with PBE0's charges and bond orders, in the DFT code, 3 runs (4 to 13 atoms): 15 to 77 s each on 4 vCPUs (AMD EPYC).", "CCSD(T) in a triple-zeta basis, and MP2 in a quadruple-zeta one, in the DFT code (13 atoms): 96 s on 16 vCPUs (AMD EPYC).", "CCSD(T) in a triple-zeta basis, and MP2 in a quadruple-zeta one, in the DFT code (9 atoms): 21 s on 8 vCPUs (AMD EPYC).", "CCSD(T) in a triple-zeta basis, and MP2 in a quadruple-zeta one, in the DFT code (4 atoms): 4 s on 4 vCPUs (AMD EPYC).", "PBE0-D3(BJ) single points of the two unrelaxed fragments, in the DFT code (9 atoms): 8 s on 4 vCPUs (AMD EPYC)."]}